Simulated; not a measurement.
{"material": "amorphous SiO₂/largely crystalline HfO₂ with an oxide layer of 50% Ge and 50% Ra", "family": "dipole layers between amorphous silica and largely crystalline hafnia", "design": {"dopant": "Ra", "codopant": "Ge", "share": 50}, "added_cations_1e14_per_cm2": {"Ge": 3.63, "Ra": 3.63}, "method": "Learned potentials made this structure. NEP89 quenched the two films, and PET-MAD relaxed them, and then, with every mass set to 25 u, melted the middle of the stack at 5000 K, held it at 3200 K for 4.5 ps, cooled it to 1400 K in 9 ps and then to 100 K, and relaxed it. r²SCAN at 500 eV (PAW, Γ point, dipole correction) then relaxed it for up to 12 steps, towards 0.12 eV/Å. Atoms tagged 0 stayed where the potentials put them, and those tagged 2 moved as one body. The undoped stacks' and crystalline oxides' values were calculated beforehand in the DFT code, with the same PAW files. A threshold shift is the vacuum step of a blank, which is the same stack with a layer of HfO₂, less this stack's.", "check_against_measurements": "This method missed its check: for six elements, differences between mean shifts were 0.32 V off, where 0.25 was allowed and predicting no change gives 0.44. That supports a large change's direction, and not its size. The other quantities are unchecked. No measured shift was compared for Ge. No measured shift was compared for Ra.", "limits": "There is no silicon channel, gate metal or fixed charge, and the layer was put at the interface by hand. The potentials have no explicit long-range electrostatics. PET-MAD's energies favour large dipoles more than r²SCAN's do, so it probably exaggerates differences between layers. The slab's free faces can set its gap. The melt's height is fixed by an assumed volume for each oxide, which the added thickness mostly repeats.", "note": "This is one small glass. Its step scatters from glass to glass by 0.6 to 1.2 V, depending on the layer, so only the mean of many is a prediction. A state's shares are as the DFT code divides it among the atoms, and another division would give other shares.", "zero_of_the_shifts": "The blank only adds HfO₂ to HfO₂, which should shift nothing, yet its vacuum step lies 0.26 ± 0.05 V from that of the stack with no layer, for an unknown cause. So the zero of these shifts is unsure by about that much, and those from the blank were mostly more negative than the measured ones.", "threshold_shift_of_all_cells_V": {"mean": -0.895, "standard_error": 0.082, "cells": 118, "mean_from_the_stack_with_no_layer": -0.644}, "r2SCAN": {"vacuum_step_hafnia_less_silica_eV": -2.795, "slab_gap_eV": 3.108, "highest_filled_state_shares": {"O": 0.94, "Si": 0.05, "Hf": 0.0, "Ge": 0.0, "Ra": 0.02}, "lowest_empty_state_shares": {"O": 0.4, "Si": 0.0, "Hf": 0.6, "Ge": 0.0, "Ra": 0.0}, "threshold_shift_V": 0.97, "largest_force_left_eV_per_angstrom": 0.096, "dopants": {"Ge": {"effective_coordination_number": 3.95, "oxygen_bond_angstrom": 1.757, "share_of_its_oxygens_on_Si": 0.36, "share_of_its_oxygens_on_Hf": 0.43}, "Ra": {"effective_coordination_number": 4.15, "oxygen_bond_angstrom": 2.726, "share_of_its_oxygens_on_Si": 0.56, "share_of_its_oxygens_on_Hf": 0.25}}, "Si_O_Si_bridges": 43, "oxygens_on_one_Si": 10, "O_O_bonds": 0}, "structure_from_the_learned_potentials": {"cell_angstrom": [10.5, 10.5, 30.0], "elements": "O Si O O O O O O Si Si O O O Si O O O Si O O Si O O O Si Si O Si Si Si Si O O O O O O Si Si O Si O Si O O O O O Si Si O O O Si O O O Si O O Si O Si O O Si Si O O O O O Hf O O O Hf O O O O O O O O O Hf O Hf O O O O O O O Hf O O O O O Hf O Hf O O O Hf O Hf Hf Hf O O O Hf O Hf Hf O O O Hf Hf O Hf O Hf O O Hf O O O Hf O Hf Hf Hf O Hf O O O O O Ge O O O Ra O Ra O Ra O Ra O O O Ge Ge Ge", "tags": "11000011000111110101000110110001100010001001010111000100100101010110100021211122221122221212212211122111121222221212111121122122212211111212211111111111111111111111", "positions_angstrom": [[8.378, 6.278, 16.815], [0.743, 1.25, 9.571], [7.84, 9.416, 5.898], [8.157, 5.403, 7.688], [1.144, 0.239, 6.145], [3.814, 4.537, 5.886], [6.447, 8.656, 10.397], [6.458, 0.825, 10.033], [5.002, 1.686, 6.421], [2.759, 5.348, 6.848], [5.724, 2.92, 5.675], [2.384, 4.286, 14.765], [4.169, 9.881, 10.048], [2.867, 9.805, 11.052], [5.567, 7.322, 12.439], [7.861, 6.71, 11.341], [7.448, 3.324, 9.196], [5.55, 6.088, 13.466], [1.737, 1.59, 8.267], [5.315, 3.122, 10.462], [8.158, 5.497, 6.06], [0.932, 2.723, 5.947], [3.029, 6.828, 6.267], [9.325, 5.255, 9.902], [1.295, 7.504, 12.298], [9.995, 9.21, 8.951], [9.726, 8.227, 10.22], [1.656, 2.874, 15.287], [6.322, 9.556, 6.464], [4.019, 7.942, 6.882], [8.679, 4.283, 8.738], [5.568, 6.019, 10.127], [7.349, 2.364, 17.016], [1.177, 5.092, 6.747], [6.14, 9.698, 8.082], [0.122, 8.522, 5.902], [4.19, 2.579, 12.666], [4.744, 5.787, 8.744], [5.435, 4.437, 6.129], [9.903, 0.354, 9.0], [2.646, 5.846, 14.385], [5.652, 0.36, 5.804], [0.051, 3.935, 6.525], [0.686, 8.554, 13.305], [9.838, 3.474, 7.92], [6.971, 2.606, 12.648], [8.956, 8.503, 7.938], [1.679, 0.242, 10.498], [5.599, 3.178, 12.085], [6.174, 2.293, 9.363], [4.578, 7.365, 8.319], [5.369, 8.294, 6.05], [9.338, 4.465, 5.571], [6.338, 7.182, 11.002], [8.583, 6.984, 5.66], [2.973, 9.179, 6.792], [0.19, 2.41, 10.486], [1.333, 9.26, 6.749], [5.412, 1.902, 7.966], [6.848, 0.449, 18.894], [9.041, 8.372, 6.316], [2.283, 8.277, 11.218], [1.845, 1.586, 6.647], [8.244, 8.734, 15.256], [5.596, 4.886, 7.691], [9.366, 6.706, 10.711], [5.751, 9.9, 9.634], [3.397, 1.702, 6.238], [2.233, 6.28, 12.909], [3.217, 5.222, 8.431], [0.969, 8.95, 8.306], [6.674, 5.241, 5.43], [6.471, 7.7, 24.143], [1.089, 5.863, 17.901], [10.427, 5.962, 24.516], [2.172, 7.541, 19.45], [8.113, 9.415, 19.421], [9.564, 2.381, 20.836], [2.369, 9.458, 24.564], [5.174, 9.449, 24.513], [2.687, 4.202, 22.74], [10.468, 4.214, 22.553], [4.093, 9.509, 20.862], [8.877, 4.18, 18.954], [2.369, 5.952, 24.558], [7.943, 0.704, 22.752], [6.469, 0.701, 24.14], [7.615, 9.454, 24.57], [10.328, 4.27, 20.453], [10.474, 0.705, 22.556], [1.626, 0.817, 19.123], [10.419, 2.465, 24.507], [2.693, 0.703, 22.748], [2.012, 8.878, 17.257], [5.224, 7.695, 22.555], [7.946, 7.708, 22.759], [2.784, 9.477, 19.211], [6.959, 7.868, 18.818], [9.363, 0.547, 18.833], [5.217, 4.2, 22.547], [2.363, 2.457, 24.558], [4.158, 0.657, 18.736], [5.407, 0.723, 20.4], [9.36, 9.495, 20.972], [2.9, 2.32, 18.669], [10.476, 7.719, 22.564], [4.569, 8.217, 18.742], [7.94, 4.209, 22.747], [3.807, 5.952, 23.03], [7.61, 2.454, 24.558], [9.058, 5.958, 23.043], [1.22, 4.206, 24.136], [2.555, 5.479, 19.337], [5.222, 0.696, 22.552], [6.636, 5.914, 20.475], [5.172, 5.945, 24.508], [5.573, 7.736, 20.507], [5.862, 7.724, 16.202], [0.359, 7.6, 20.49], [8.133, 6.142, 18.834], [5.168, 2.453, 24.506], [9.5, 7.835, 18.967], [6.652, 9.423, 20.855], [1.225, 7.708, 24.146], [1.22, 0.706, 24.141], [4.072, 5.96, 20.789], [3.809, 9.453, 23.035], [7.615, 5.951, 24.568], [9.053, 2.458, 23.033], [6.116, 5.524, 18.018], [10.425, 9.466, 24.527], [3.804, 2.454, 23.029], [6.6, 2.656, 20.121], [1.854, 6.881, 15.359], [0.091, 2.83, 15.128], [8.069, 2.235, 18.768], [1.505, 3.597, 19.506], [6.465, 4.202, 24.135], [0.128, 0.585, 20.453], [9.062, 9.458, 23.047], [2.694, 7.705, 22.752], [5.392, 4.272, 20.424], [1.326, 9.439, 20.676], [1.231, 5.754, 20.829], [3.567, 6.247, 17.401], [4.743, 1.09, 14.895], [0.094, 6.477, 11.736], [1.977, 7.124, 17.086], [5.507, 4.735, 12.629], [2.107, 1.617, 14.27], [4.282, 6.063, 14.502], [6.338, 10.417, 16.228], [4.1, 2.369, 20.858], [9.559, 3.28, 12.534], [2.408, 2.583, 16.759], [5.542, 3.731, 15.892], [6.912, 6.048, 14.404], [0.284, 9.863, 15.248], [3.374, 10.292, 12.555], [4.051, 4.032, 18.872], [9.268, 6.028, 20.809], [7.55, 7.21, 15.623], [3.671, 1.193, 13.557], [5.195, 6.971, 17.623]]}, "structure_after_r2SCAN": {"cell_angstrom": [10.5, 10.5, 30.0], "elements": "O Si O O O O O O Si Si O O O Si O O O Si O O Si O O O Si Si O Si Si Si Si O O O O O O Si Si O Si O Si O O O O O Si Si O O O Si O O O Si O O Si O Si O O Si Si O O O O O Hf O O O Hf O O O O O O O O O Hf O Hf O O O O O O O Hf O O O O O Hf O Hf O O O Hf O Hf Hf Hf O O O Hf O Hf Hf O O O Hf Hf O Hf O Hf O O Hf O O O Hf O Hf Hf Hf O Hf O O O O O Ge O O O Ra O Ra O Ra O Ra O O O Ge Ge Ge", "tags": "11000011000111110101000110110001100010001001010111000100100101010110100021211122221122221212212211122111121222221212111121122122212211111212211111111111111111111111", "positions_angstrom": [[7.978, 5.534, 16.834], [0.767, 1.212, 9.566], [7.84, 9.416, 5.898], [8.157, 5.403, 7.688], [1.144, 0.239, 6.145], [3.814, 4.537, 5.886], [6.352, 8.661, 10.464], [6.385, 0.808, 10.046], [5.002, 1.686, 6.421], [2.759, 5.348, 6.848], [5.724, 2.92, 5.675], [2.318, 3.886, 14.621], [4.089, 9.799, 9.906], [2.832, 9.655, 10.963], [5.479, 7.234, 12.488], [7.816, 6.744, 11.361], [7.448, 3.324, 9.196], [5.384, 5.941, 13.451], [1.737, 1.59, 8.267], [5.265, 3.133, 10.371], [8.158, 5.497, 6.06], [0.932, 2.723, 5.947], [3.029, 6.828, 6.267], [9.279, 5.258, 9.924], [1.322, 7.353, 12.308], [9.995, 9.21, 8.951], [9.71, 8.229, 10.224], [1.554, 2.49, 15.124], [6.322, 9.556, 6.464], [4.019, 7.942, 6.882], [8.679, 4.283, 8.738], [5.551, 6.018, 10.135], [7.263, 1.554, 16.949], [1.177, 5.092, 6.747], [6.14, 9.698, 8.082], [0.122, 8.522, 5.902], [4.1, 2.389, 12.5], [4.744, 5.787, 8.744], [5.435, 4.437, 6.129], [9.903, 0.354, 9.0], [2.538, 5.467, 14.292], [5.652, 0.36, 5.804], [0.051, 3.935, 6.525], [0.851, 8.384, 13.402], [9.838, 3.474, 7.92], [6.848, 2.678, 12.638], [8.956, 8.503, 7.938], [1.645, 0.126, 10.466], [5.459, 3.128, 11.99], [6.174, 2.28, 9.343], [4.578, 7.365, 8.319], [5.369, 8.294, 6.05], [9.338, 4.465, 5.571], [6.273, 7.173, 11.051], [8.583, 6.984, 5.66], [2.973, 9.179, 6.792], [0.257, 2.376, 10.493], [1.333, 9.26, 6.749], [5.412, 1.902, 7.966], [6.547, -0.207, 18.905], [9.041, 8.372, 6.316], [2.244, 8.123, 11.162], [1.845, 1.586, 6.647], [8.014, 8.298, 15.732], [5.596, 4.886, 7.691], [9.316, 6.722, 10.721], [5.693, 9.876, 9.619], [3.397, 1.702, 6.238], [2.183, 6.022, 12.829], [3.217, 5.222, 8.431], [0.969, 8.95, 8.306], [6.674, 5.241, 5.43], [6.171, 7.019, 24.11], [0.738, 5.308, 17.864], [10.127, 5.28, 24.483], [1.871, 6.887, 19.486], [7.801, 8.739, 19.385], [9.259, 1.698, 20.823], [2.069, 8.776, 24.53], [4.874, 8.768, 24.48], [2.388, 3.521, 22.706], [10.168, 3.532, 22.52], [3.784, 8.855, 20.84], [8.551, 3.492, 18.944], [2.07, 5.27, 24.524], [7.644, 0.022, 22.719], [6.17, 0.019, 24.106], [7.316, 8.772, 24.536], [10.014, 3.578, 20.406], [10.174, 0.023, 22.523], [1.342, 0.184, 19.115], [10.12, 1.783, 24.474], [2.393, 0.021, 22.715], [1.731, 8.262, 17.269], [4.924, 7.013, 22.522], [7.646, 7.026, 22.726], [2.47, 8.813, 19.192], [6.662, 7.173, 18.859], [9.084, -0.139, 18.813], [4.917, 3.518, 22.514], [2.064, 1.775, 24.525], [3.848, 0.018, 18.672], [5.08, 0.093, 20.357], [9.044, 8.825, 20.944], [2.563, 1.701, 18.528], [10.176, 7.037, 22.53], [4.262, 7.536, 18.727], [7.64, 3.527, 22.713], [3.508, 5.27, 22.997], [7.311, 1.772, 24.525], [8.758, 5.276, 23.01], [0.92, 3.524, 24.103], [2.214, 4.832, 19.27], [4.923, 0.015, 22.519], [6.343, 5.256, 20.558], [4.873, 5.264, 24.475], [5.273, 7.076, 20.476], [5.597, 7.074, 16.318], [0.052, 6.924, 20.456], [7.806, 5.455, 18.874], [4.869, 1.771, 24.472], [9.179, 7.134, 18.975], [6.349, 8.76, 20.836], [0.926, 7.026, 24.113], [0.92, 0.025, 24.108], [3.745, 5.29, 20.756], [3.509, 8.772, 23.002], [7.316, 5.269, 24.534], [8.753, 1.776, 23.0], [5.74, 4.813, 18.181], [10.126, 8.784, 24.494], [3.504, 1.772, 22.996], [6.252, 2.006, 20.04], [1.568, 6.32, 15.283], [-0.013, 2.47, 14.922], [7.787, 1.521, 18.739], [1.14, 2.944, 19.382], [6.166, 3.52, 24.102], [-0.172, -0.088, 20.413], [8.762, 8.776, 23.014], [2.394, 7.024, 22.718], [5.08, 3.645, 20.33], [1.003, 8.776, 20.647], [0.904, 5.064, 20.784], [3.209, 5.608, 17.364], [4.817, 0.909, 14.702], [0.006, 6.454, 11.777], [1.646, 6.522, 16.998], [5.246, 4.657, 12.531], [2.091, 1.254, 14.163], [4.131, 5.823, 14.501], [5.646, 9.788, 16.375], [3.796, 1.694, 20.861], [9.602, 3.434, 12.396], [2.112, 2.071, 16.654], [6.182, 3.175, 15.283], [6.793, 5.842, 14.318], [-0.003, 9.735, 15.23], [3.45, 10.085, 12.419], [3.669, 3.368, 18.874], [8.963, 5.337, 20.8], [7.315, 6.742, 15.784], [3.67, 0.987, 13.424], [4.848, 6.23, 17.627]]}, "run_times": ["melt and quench of 2 cells with the learned potential PET-MAD, 64 runs (164 atoms): 2,034 to 4,594 s each on 4 vCPUs (AMD EPYC, Intel Xeon).", "r²SCAN relaxation, 128 runs (164 atoms): 271 to 3,019 s each on 16 vCPUs (AMD EPYC, Intel Xeon).", "HSE06 single point, 4 runs (164 atoms): 438 to 837 s each on 16 vCPUs (AMD EPYC, Intel Xeon)."]}